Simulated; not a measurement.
{"formula": "SrAuSi3", "space_group": "I4mm", "property": "relaxed structure and ground state", "method": {"name": "r²SCAN+D4", "program": "dft", "in_general": "The crystal is relaxed with density functional theory in a plane-wave PAW code, using r²SCAN+D4, with spin. That is r²SCAN, a meta-GGA functional, with the D4 correction for dispersion forces. DFT starts from a learned potential's guess (PET-MAD or PET-OMat) where that lies near the starting structure, and from the starting structure too where the guess goes far. A few collinear magnetic orders are tried wherever a moment survives, and the relaxation keeps the starting symmetry unless such an order lowers it. All this is at 0 K, for perfectly ordered crystals, without zero-point energy, spin–orbit coupling or a Hubbard U. D4 adds an attraction between pairs of atoms, whose strength goes by their elements, their numbers of neighbours and their estimated charges, and a term for triples. For many elements the pairs' strength can change abruptly with the number of neighbours, which put steps of up to 40 meV per atom in the energies of their measured crystals as we scaled the cells. Such steps turned up with Be, Na, Mg, K, Ca, Cr, Mn, Fe, Co, Ni, Rb, Sr, Tc, Ru, Pd, In, Sn, Cs, Ba, Eu, Re, Os, Tl and Pb, though seldom with some of them. Smaller ones, of up to about 7 meV per atom, also turned up with some of the other elements, most often Mo and W."}, "notes": ["The dispersion term of r²SCAN+D4 can change abruptly with an atom's number of neighbours. As we scaled measured crystals' cells, this put steps of up to 14 meV per atom in the energies of some with Sr. We didn't check this crystal or its elements' references for such a step. One could make its cell and energy wrong."], "values": {"volume_Å3_per_atom": 19.2, "density_g_per_cm3": 6.38, "formation_energy_eV_per_atom": -0.381, "band_gap_eV": 0.0, "magnetic_order": "none"}, "structure": {"cell": {"a": 4.404, "c": 9.901}, "sites": [["Sr", "2a", 0, 0, 0], ["Au", "2a", 0, 0, 0.3661], ["Si", "2a", 0, 0, 0.6194], ["Si", "4b", 0, 0.5, 0.243]], "relaxed_in": "r²SCAN+D4", "starting_structure": "a calculated one from the Materials Project", "before_relaxation": {"space_group": "I4mm", "cell": {"a": 4.428, "c": 9.91}, "sites": [["Sr", "2a", 0, 0, 0], ["Au", "2a", 0, 0, 0.3658], ["Si", "2a", 0, 0, 0.6205], ["Si", "4b", 0, 0.5, 0.2432]]}}, "notes_on_the_results": {"notes": ["Relaxed SrAuSi₃: space group I4mm, 5 atoms in the primitive cell, 19.20 Å³ per atom, 6.38 g/cm³", "Neighbours: Sr has 12 Si (4 at 3.26, 4 at 3.33 and 4 at 3.36 Å) and 4 Au at 3.38 Å [1 more Si at 3.77 Å]. Au has 5 Si (1 at 2.51 and 4 at 2.52 Å) and 4 Sr at 3.38 Å. Si1 has 1 Au at 2.51 Å, 4 Si at 2.52 Å and 4 Sr at 3.33 Å [1 more Sr at 3.77 Å]. Si2 has 2 Au at 2.52 Å, 2 Si at 2.52 Å and 4 Sr (2 at 3.26 and 2 at 3.36 Å) [4 more Si at 3.11 Å].", "Formation energy: −0.381 eV per atom, from fcc Sr (space group Fm-3m, ferromagnetic in r²SCAN+D4, unlike the real metal; the moments lower it by about 8 meV per atom), fcc Au (space group Fm-3m) and Si (space group Fd-3m).", "Magnetism: no moments survive from a start with parallel spins.", "Band gap (r²SCAN+D4): none, so it is a metal. The density of states at the Fermi level, averaged over about 0.1 eV, is 0.24 per eV per atom."]}, "run_times": {"this_calculation": ["r²SCAN+D4 single point, 4 runs (5 atoms): from 6 s (400 k-points, light settings) to 10 s (400 k-points, spin-polarised, light settings) on 4 vCPUs (AMD EPYC), summing to 33 s.", "r²SCAN+D4 relaxation (5 atoms, 400 k-points, 5 steps): 10 s on 4 vCPUs (AMD EPYC).", "r²SCAN+D4 single point with band energies (5 atoms, 512 k-points, bands at 199 k-points): 18 s on 4 vCPUs (AMD EPYC).", "Together these used 4.1 vCPU-minutes."]}}